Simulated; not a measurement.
{"reaction": "[ZnH(NMe2)]2 → 2 ZnH(NMe2)", "what": "Splitting the dimer of (dimethylamido)hydridozinc, in the gas", "ligands": {"NMe2": "dimethylamido"}, "about": "Each species is calculated as one uncharged molecule in vacuum, in its lowest form found, whatever its form in a real solid, liquid or vapour. Molecules are chosen to fill series, and some have never been made.", "series": ["Splitting the dimer of Zn(NMe2)Z, in the gas", "Splitting the dimer of ZnHZ, in the gas"], "method": {"program": "The DFT code, in Gaussian basis sets, with all electrons and scalar relativity (X2C).", "structures": "Shapes, conformers and spins were searched with the learned potential OrbMol-v2. The lowest few of each spin were then relaxed in PBE0-D3(BJ), which also gave the harmonic vibrations. That used x2c-TZVPPall on C and H, and the energies' basis on other atoms.", "energies": "Single points on those structures, each with a search for lower electronic states, in x2c-TZVPPall (quadruple zeta from K on) with added diffuse functions, and with no counterpoise correction. Open shells are unrestricted, and so is a singlet where that lowers it. Each species has the spin that is lowest in ωB97M-V, which is the main method. ωB97M(2) is a double hybrid.", "CCSD(T)": "On restricted Hartree–Fock orbitals, in x2c-TZVPPall, plus MP2's change on going to x2c-QZVPPall with added diffuse functions. Hf to Hg instead have cc-pwCVTZ-PP and cc-pwCVQZ-PP, with core potentials. The valence is correlated, with any shells just under it, and the rest is frozen. It isn't extrapolated to a complete basis.", "thermal_terms": "An ideal gas at 1 bar, of rigid rotors with PBE0-D3(BJ)'s unscaled harmonic vibrations. The entropy of modes under about 100 cm⁻¹ is damped by Grimme's formula. Only one conformer counts, so entropies and free energies of floppy molecules are rough. All the methods share these terms, and the spin–orbit shift.", "charges_and_bond_orders": "Intrinsic charges and spin populations come from the DFT code's own form of intrinsic atomic orbitals, and bond orders are Wiberg–Mayer indices in similar orbitals.", "spin_orbit_coupling": "Only degenerate radicals' first-order lowering is counted, from their PBE0 orbitals, or for a free atom from the DFT code's built-in PBE atom."}, "check_against_measurements": "This reaction counts as unchecked, as the check had too few cases like it. On 20 measured enthalpies of splitting dimers (halides of Li, Na, K, Al, Ga, In, Sn and Fe, and Al2Me6), ωB97M-V is off by a mean of 5 kJ/mol (3.1%), and passes the marks that were set beforehand.", "check_of_the_search": "Of 139 random reactions that were searched again, with 2.5 times the effort and other random starts, 0 of 263 species and 2 of 32 saddles came out over 4 kJ/mol lower. The largest fall in a barrier was 41 kJ/mol (13%). The reaction enthalpies moved by a mean of 0.1 kJ/mol (0.04%). That leaves out 1 whose repeat hadn't ended.", "products_less_reactants": {"enthalpy_at_298_K_kJ_per_mol": {"ωB97M-V": 135.1, "PBE0-D3(BJ)": 133.8, "r²SCAN-D4": 136.1, "ωB97M(2)": 141.7, "CCSD(T)": 159.2}, "agreement": "The 5 values agree on its sign. They span 25 kJ/mol, or 19% of ωB97M-V's.", "its_parts_kJ_per_mol": {"ωB97M-V electronic energy": 138.9, "spin–orbit shift": 0.0, "PBE0-D3(BJ) zero-point energy": -3.6, "heating to 298 K": -0.2}, "PBE0-D3(BJ)_entropy_at_298_K_J_per_mol_K": 179, "ωB97M-V_Gibbs_energy_at_1_bar_kJ_per_mol": {"298 K": 82, "500 K": 45, "700 K": 10}, "D3(BJ)_dispersion's_part_of_PBE0's_value_kJ_per_mol": 21.4}, "ceilings_on_the_rate": {"method": "A rough ceiling, as no path was searched: the equilibrium constant, times the rate at which the two products would rejoin if every collision of hard spheres 5 Å across did so, and at most kT/h. A barrier to rejoining, a change of spin or the need to line up makes the real rate lower, perhaps by powers of ten. It's the forward rate alone, in the high-pressure limit, so a small molecule at a reactor's pressure can be far slower, and a surface far faster. The rates aren't checked against measurements, and an error of 10 kJ/mol changes one 8-fold at 300 °C. The methods share their entropies, whose error can be tenfold too, and isn't in the spread.", "200 °C": {"log10_of_the_rate_per_s": {"ωB97M-V": 3.9, "PBE0-D3(BJ)": 4.1, "r²SCAN-D4": 3.8, "ωB97M(2)": 3.2, "CCSD(T)": 1.2}, "spread_across_methods_in_powers_of_ten": 2.8, "in_ωB97M-V": {"set_by": "the products' parting", "ΔH_kJ_per_mol": 132, "log10_of_the_prefactor_of_exp(−ΔH/RT)_per_s": 18.5}}, "300 °C": {"log10_of_the_rate_per_s": {"ωB97M-V": 6.5, "PBE0-D3(BJ)": 6.6, "r²SCAN-D4": 6.4, "ωB97M(2)": 5.8, "CCSD(T)": 4.3}, "spread_across_methods_in_powers_of_ten": 2.3, "in_ωB97M-V": {"set_by": "the products' parting", "ΔH_kJ_per_mol": 130, "log10_of_the_prefactor_of_exp(−ΔH/RT)_per_s": 18.3}}, "400 °C": {"log10_of_the_rate_per_s": {"ωB97M-V": 8.2, "PBE0-D3(BJ)": 8.3, "r²SCAN-D4": 8.1, "ωB97M(2)": 7.7, "CCSD(T)": 6.3}, "spread_across_methods_in_powers_of_ten": 2.0, "in_ωB97M-V": {"set_by": "the products' parting", "ΔH_kJ_per_mol": 128, "log10_of_the_prefactor_of_exp(−ΔH/RT)_per_s": 18.2}}}, "species": [{"species": "[ZnH(NMe2)]2", "name": "(dimethylamido)hydridozinc dimer", "formula": "C4H14N2Zn2", "spin": "singlet", "starts_relaxed": {"by the learned potential": 64, "by DFT, until clearly higher": 2}, "in_PBE0-D3(BJ)": {"bonds_to_the_centre": [{"ligand": "H", "count": 2, "distances_Å": {"Zn–H": 1.536}, "bond_order": 0.61, "relaxed_force_constant_N_per_m": 208, "ligand's_intrinsic_charge_e": -0.5}, {"ligand": "NMe2", "count": 2, "binds": "bridging", "distances_Å": {"Zn–N": [2.026, 2.028]}, "sum_of_those_bonds'_orders": 0.46, "ligand's_intrinsic_charge_e": -0.7}], "angles_degrees": {"H–Zn–N": [135], "N–Zn–N": [89]}, "distance_between_the_centres_Å": 2.867, "bond_order_between_the_centres": 0.0, "centre's_charge_e": {"intrinsic": 1.21, "Bader": 0.93}, "dipole_moment_D": 0.63, "highest_filled_level_eV": -6.48, "orbital_gap_eV": 5.78, "zero_point_energy_kJ_per_mol": 464.1, "entropy_at_298_K_J_per_mol_K": 467, "strongest_harmonic_infrared_bands_[cm⁻¹,km/mol]": [[441, 466], [950, 157], [1886, 388], [2979, 325], [3023, 139]], "atoms_Å": "Zn 0.000 0.000 0.000; H -0.067 -0.482 1.457; C 2.487 0.567 -1.415; N 1.288 -0.249 -1.545; C 1.669 -1.624 -1.828; H 3.134 0.212 -0.601; H 2.232 1.609 -1.202; H 3.087 0.556 -2.336; H 2.290 -2.045 -1.025; H 0.787 -2.260 -1.930; H 2.242 -1.701 -2.761; Zn -0.075 0.558 -2.811; H -0.217 0.670 -4.336; C -2.589 0.696 -1.256; N -1.194 1.103 -1.212; C -1.116 2.530 -0.932; H -3.143 1.232 -2.038; H -2.677 -0.373 -1.464; H -3.096 0.889 -0.301; H -1.626 3.124 -1.702; H -0.076 2.867 -0.893; H -1.579 2.780 0.032"}}, {"species": "ZnH(NMe2)", "name": "(dimethylamido)hydridozinc", "formula": "C2H7NZn", "spin": "singlet", "starts_relaxed": {"by the learned potential": 24, "by DFT, until clearly higher": 1}, "in_PBE0-D3(BJ)": {"bonds_to_the_centre": [{"ligand": "H", "count": 1, "distances_Å": {"Zn–H": 1.502}, "bond_order": 0.64, "relaxed_force_constant_N_per_m": 239, "ligand's_intrinsic_charge_e": -0.46}, {"ligand": "NMe2", "count": 1, "distances_Å": {"Zn–N": 1.802}, "bond_order": 0.44, "relaxed_force_constant_N_per_m": 354, "ligand's_intrinsic_charge_e": -0.71}], "angles_degrees": {"H–Zn–N": [180]}, "centre's_charge_e": {"intrinsic": 1.17, "Bader": 0.87}, "dipole_moment_D": 0.22, "highest_filled_level_eV": -5.73, "orbital_gap_eV": 5.27, "zero_point_energy_kJ_per_mol": 230.2, "entropy_at_298_K_J_per_mol_K": 323, "strongest_harmonic_infrared_bands_[cm⁻¹,km/mol]": [[1018, 88], [1239, 71], [2022, 111], [2953, 256], [2975, 133]], "atoms_Å": "Zn 0.000 0.000 0.000; H 0.583 -1.320 0.418; C -1.172 1.873 -1.823; N -0.698 1.585 -0.497; C -0.848 2.706 0.391; H -1.054 1.011 -2.485; H -0.628 2.714 -2.281; H -2.240 2.143 -1.828; H -1.901 3.014 0.488; H -0.289 3.587 0.040; H -0.486 2.471 1.395"}}], "notes_on_the_results": {"remarks": ["The dimer is bridged by 2 NMe2."]}, "run_times": ["search over shapes, conformers and spins, with the learned potential OrbMol-v2, 2 runs (11 to 22 atoms): 30 to 235 s each on 4 vCPUs (AMD EPYC, Intel Xeon).", "PBE0-D3(BJ) relaxations and vibrations, in the DFT code (22 atoms): 426 s on 8 vCPUs (AMD EPYC).", "single points in four functionals, with PBE0's charges and bond orders, in the DFT code (22 atoms): 177 s on 8 vCPUs (AMD EPYC).", "PBE0-D3(BJ) relaxations and vibrations, in the DFT code (11 atoms): 109 s on 4 vCPUs (AMD EPYC).", "single points in four functionals, with PBE0's charges and bond orders, in the DFT code (11 atoms): 97 s on 4 vCPUs (AMD EPYC).", "CCSD(T) in a triple-zeta basis, and MP2 in a quadruple-zeta one, in the DFT code (22 atoms): 32 s on one H200.", "CCSD(T) in a triple-zeta basis, and MP2 in a quadruple-zeta one, in the DFT code (11 atoms): 41 s on 16 vCPUs (AMD EPYC)."]}